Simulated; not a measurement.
{"material": "Au(001) on ZrSiO₄(101) (zircon structure)", "family": "metal films on oxides and halides", "design": {"metal": "Au(001)", "substrate": "ZrSiO4(101)"}, "interface": "Au(001) on ZrSiO₄(101) (zircon structure)", "metal_structure": "fcc", "model": "A clean film on a clean face, at 0 K. It is strained to a common cell with at least six of its atoms to a layer, and never to a smaller one or a multiple of that, even where the two lattices match, so it usually meets the face at many different sites. The work of adhesion is the work to part them, or twice the metal's surface energy if that is less. The contact angle follows from it by the Young–Dupré equation.", "method": "r²SCAN+rVV10 with PAW at 450 eV, in the DFT code. The learned potential PET-MAD searched for the face's reconstruction and the film's placing, and DFT relaxed the lowest that it found, with the ceramic's lower half held and the film's outer layers rigid. There is no dipole correction. Each material's crystal and surface energy, and an insulator's band edges, were calculated once beforehand, and aren't among this design's timed runs.", "check_against_measurements": {"summary": "The work of adhesion was compared with published wetting, mostly read at second hand (Harding 1970, Ogino 1973, Li 1992, Gladkikh 2015, and others). Nearly all is of liquid drops, whose works were divided by 0.78, the median ratio of the liquids' measured tensions to the calculated surface energies. On 46 pairs, changes were 0.73 J/m² off, against 0.84 for predicting none, but changes of substrate alone were no better than predicting none, and Fe, Co and Ni on silica came out about 1 J/m² too low. So the least change is supported only for a change of metal. A single contact angle, fitted to all pairs, does better, at 0.60. Pairs that reacted in the laboratory were left out, though some are allowed here, such as Ti on MgO. The angle was not scored, and the height and the barrier are unchecked. Three pairs that were found later, on Y₂O₃ and BaTiO₃, were missed by 0.4 to 0.6 J/m², and leave those figures nearly as they are. Only 16 of the listed crystals were compared, so the rest are unchecked, as are films of Sb, Bi and compounds.", "properties": {"work of adhesion": {"bar": "missed, with an error in a change of 0.73 J/m² where at most 0.45 was allowed, and 73% of signs right where 80% were needed", "least_change_taken_as_resolved": "0.8 J/m²"}}, "failed": {"a work of adhesion's change between two substrates": "an error in a change of 0.68 J/m², against a bar of 0.45 and 0.60 for predicting no change"}}, "work_of_adhesion_J_per_m2": 0.92, "work_to_part_J_per_m2": 0.92, "work_to_part_before_sides_relax_J_per_m2": 1.0, "work_to_part_by_PET_MAD_J_per_m2": 0.56, "contact_angle_degrees": 110, "metal_surface_energy_J_per_m2": 1.39, "ceramic_surface_energy_mean_of_both_faces_J_per_m2": 1.92, "first_layer_above_highest_ceramic_atom_angstrom": 2.47, "first_layer_to_nearest_ceramic_atom": {"Au–Zr": {"least_angstrom": 2.92, "mean_angstrom": 3.25}, "Au–O": {"least_angstrom": 2.5, "mean_angstrom": 2.91}, "Au–Si": {"least_angstrom": 3.31, "mean_angstrom": 3.91}}, "area_angstrom2": 88.3, "film_principal_strains": [0.0255, -0.0684], "angle_as_laid_between_film_shortest_in_plane_bond_and_face_shortest_repeat_degrees": 10.3, "k_mesh": [4, 2, 1], "electron_barrier_with_HSE06_edges_eV": 3.77, "ceramic_HSE06_gap_on_its_mesh_eV": 6.51, "barrier_range_over_the_middle_atoms_eV": 0.64, "barrier_definition": "The bulk's HSE06 conduction edge, lined up on the electrostatic potential at the slab's middle atoms, less the slab's r²SCAN+rVV10 Fermi level. The range is the span of those atoms' line-ups. That span is between single sites of a thin, relaxed slab, and isn't the mean's error. In 101 test designs the innermost atoms alone moved the mean by at most about 0.25 eV.", "bulk_HSE06_and_r2SCAN_edges_seconds_on_16_CPUs": 24, "structure_relaxed_by_PET_MAD": {"cell_angstrom": [[3.935, 5.308, 0.0], [-8.773, 10.616, 0.0], [0.0, 0.0, 27.192]], "elements": ["Zr", "Zr", "Zr", "O", "O", "O", "O", "O", "O", "O", "O", "O", "O", "O", "O", "Si", "Si", "Si", "Si", "Si", "Si", "O", "O", "O", "O", "O", "O", "O", "O", "O", "O", "O", "O", "Zr", "Zr", "Zr", "Zr", "Zr", "Zr", "O", "O", "O", "O", "O", "O", "O", "O", "O", "O", "O", "O", "Si", "Si", "Si", "Si", "Si", "Si", "O", "O", "O", "O", "O", "O", "O", "O", "O", "O", "O", "O", "Zr", "Zr", "Zr", "Au", "Au", "Au", "Au", "Au", "Au", "Au", "Au", "Au", "Au", "Au", "Au", "Au", "Au", "Au", "Au", "Au", "Au", "Au", "Au", "Au", "Au", "Au", "Au", "Au", "Au", "Au", "Au", "Au", "Au", "Au", "Au", "Au", "Au", "Au", "Au", "Au", "Au", "Au", "Au", "Au", "Au", "Au", "Au"], "positions_angstrom": [[0.808, 1.458, 5.588], [-0.805, 6.766, 5.588], [-2.418, 12.074, 5.588], [1.8, 3.21, 5.5], [0.187, 8.518, 5.5], [-5.36, 8.518, 5.5], [3.356, 5.307, 5.5], [-2.192, 5.307, 5.5], [-3.805, 10.615, 5.5], [-4.041, 13.277, 5.89], [-0.815, 2.661, 5.89], [-2.428, 7.969, 5.89], [-6.399, 10.913, 6.271], [0.762, 5.605, 6.271], [-0.851, 10.913, 6.271], [2.102, 4.612, 6.243], [-3.446, 4.612, 6.243], [-5.059, 9.92, 6.243], [-0.754, 2.616, 7.475], [-2.367, 7.924, 7.475], [-3.98, 13.232, 7.475], [0.576, 1.629, 7.636], [-1.037, 6.937, 7.636], [-2.65, 12.245, 7.636], [2.226, 4.519, 7.909], [-3.321, 4.519, 7.909], [-4.934, 9.827, 7.909], [-5.257, 12.653, 8.271], [1.903, 7.345, 8.271], [-3.644, 7.345, 8.271], [-0.572, 4.005, 8.271], [-2.185, 9.313, 8.271], [-3.797, 14.621, 8.271], [-6.677, 11.118, 8.592], [0.483, 5.81, 8.592], [-1.13, 11.118, 8.592], [-5.585, 14.416, 9.668], [-2.355, 3.806, 9.669], [-3.968, 9.113, 9.666], [-8.455, 10.907, 10.019], [-1.293, 5.608, 10.015], [-2.899, 10.904, 10.0], [-6.99, 12.87, 10.026], [0.187, 7.56, 10.012], [-5.376, 7.566, 10.028], [1.457, 5.067, 10.361], [-4.094, 5.057, 10.359], [-5.684, 10.4, 10.362], [-4.079, 13.276, 10.656], [-0.833, 2.694, 10.675], [-2.427, 8.018, 10.653], [0.478, 1.697, 10.811], [-1.121, 7.017, 10.796], [-2.749, 12.304, 10.798], [1.606, 4.982, 12.009], [-3.94, 5.003, 12.012], [-5.568, 10.275, 12.014], [-5.844, 14.618, 11.998], [-2.612, 4.019, 12.005], [-4.222, 9.324, 12.001], [0.538, 1.644, 12.407], [-1.043, 6.982, 12.389], [-2.711, 12.217, 12.39], [0.354, 4.317, 12.785], [-1.248, 9.665, 12.825], [-6.84, 9.59, 12.713], [-5.343, 11.663, 12.818], [1.835, 6.407, 12.725], [-3.68, 6.432, 12.692], [-4.305, 13.448, 12.775], [-1.087, 2.854, 12.799], [-2.675, 8.173, 12.77], [-4.172, 19.988, 15.273], [-4.798, 17.12, 15.311], [-1.487, 19.612, 15.363], [-6.242, 23.211, 15.394], [-6.868, 20.37, 15.294], [-3.559, 22.864, 15.291], [-8.235, 26.773, 15.356], [-8.874, 23.906, 15.406], [-5.597, 26.191, 15.288], [-10.892, 27.344, 15.257], [-7.6, 29.655, 15.411], [-2.519, 21.216, 17.486], [-3.141, 18.34, 17.433], [-3.76, 15.485, 17.473], [-4.561, 24.514, 17.449], [-5.182, 21.62, 17.484], [-5.815, 18.768, 17.48], [-6.576, 27.932, 17.464], [-7.214, 25.042, 17.497], [-7.874, 22.073, 17.465], [-9.248, 28.467, 17.502], [-9.884, 25.597, 17.478], [-4.156, 19.992, 19.641], [-4.789, 17.097, 19.641], [-1.488, 19.51, 19.641], [-6.191, 23.37, 19.641], [-6.824, 20.475, 19.641], [-3.522, 22.887, 19.641], [-8.226, 26.748, 19.641], [-8.859, 23.852, 19.641], [-5.558, 26.265, 19.641], [-10.894, 27.23, 19.641], [-7.592, 29.643, 19.641], [-2.505, 21.198, 21.692], [-3.138, 18.303, 21.692], [-3.772, 15.408, 21.692], [-4.54, 24.576, 21.692], [-5.173, 21.681, 21.692], [-5.806, 18.786, 21.692], [-6.575, 27.954, 21.692], [-7.208, 25.059, 21.692], [-7.842, 22.164, 21.692], [-9.243, 28.437, 21.692], [-9.876, 25.541, 21.692]]}, "structure_relaxed_by_DFT": {"cell_angstrom": [[3.935, 5.308, 0.0], [-8.773, 10.616, 0.0], [0.0, 0.0, 27.192]], "elements": ["Zr", "Zr", "Zr", "O", "O", "O", "O", "O", "O", "O", "O", "O", "O", "O", "O", "Si", "Si", "Si", "Si", "Si", "Si", "O", "O", "O", "O", "O", "O", "O", "O", "O", "O", "O", "O", "Zr", "Zr", "Zr", "Zr", "Zr", "Zr", "O", "O", "O", "O", "O", "O", "O", "O", "O", "O", "O", "O", "Si", "Si", "Si", "Si", "Si", "Si", "O", "O", "O", "O", "O", "O", "O", "O", "O", "O", "O", "O", "Zr", "Zr", "Zr", "Au", "Au", "Au", "Au", "Au", "Au", "Au", "Au", "Au", "Au", "Au", "Au", "Au", "Au", "Au", "Au", "Au", "Au", "Au", "Au", "Au", "Au", "Au", "Au", "Au", "Au", "Au", "Au", "Au", "Au", "Au", "Au", "Au", "Au", "Au", "Au", "Au", "Au", "Au", "Au", "Au", "Au", "Au", "Au"], "positions_angstrom": [[0.808, 1.458, 5.588], [-0.805, 6.766, 5.588], [-2.418, 12.074, 5.588], [1.8, 3.21, 5.5], [0.187, 8.518, 5.5], [-5.36, 8.518, 5.5], [3.356, 5.307, 5.5], [-2.192, 5.307, 5.5], [-3.805, 10.615, 5.5], [-4.041, 13.277, 5.89], [-0.815, 2.661, 5.89], [-2.428, 7.969, 5.89], [-6.399, 10.913, 6.271], [0.762, 5.605, 6.271], [-0.851, 10.913, 6.271], [2.102, 4.612, 6.243], [-3.446, 4.612, 6.243], [-5.059, 9.92, 6.243], [-0.754, 2.616, 7.475], [-2.367, 7.924, 7.475], [-3.98, 13.232, 7.475], [0.576, 1.629, 7.636], [-1.037, 6.937, 7.636], [-2.65, 12.245, 7.636], [2.226, 4.519, 7.909], [-3.321, 4.519, 7.909], [-4.934, 9.827, 7.909], [-5.257, 12.653, 8.271], [1.903, 7.345, 8.271], [-3.644, 7.345, 8.271], [-0.572, 4.005, 8.271], [-2.185, 9.313, 8.271], [-3.797, 14.621, 8.271], [-6.677, 11.118, 8.592], [0.483, 5.81, 8.592], [-1.13, 11.118, 8.592], [-5.582, 14.416, 9.657], [-2.353, 3.806, 9.656], [-3.967, 9.109, 9.656], [-8.45, 10.905, 10.01], [-1.287, 5.607, 10.008], [-2.897, 10.901, 9.988], [-6.985, 12.867, 10.02], [0.192, 7.559, 10.006], [-5.375, 7.561, 10.025], [1.46, 5.072, 10.351], [-4.091, 5.06, 10.342], [-5.691, 10.394, 10.349], [-4.076, 13.271, 10.641], [-0.828, 2.689, 10.658], [-2.421, 8.015, 10.639], [0.483, 1.693, 10.8], [-1.116, 7.015, 10.789], [-2.749, 12.298, 10.788], [1.61, 4.987, 11.998], [-3.933, 5.01, 11.993], [-5.572, 10.266, 11.998], [-5.84, 14.624, 11.982], [-2.606, 4.025, 11.98], [-4.219, 9.328, 11.98], [0.536, 1.637, 12.401], [-1.041, 6.98, 12.386], [-2.72, 12.201, 12.385], [0.357, 4.315, 12.768], [-1.239, 9.666, 12.803], [-6.835, 9.574, 12.711], [-5.355, 11.663, 12.792], [1.836, 6.413, 12.721], [-3.679, 6.44, 12.672], [-4.312, 13.438, 12.75], [-1.082, 2.863, 12.763], [-2.67, 8.18, 12.747], [-4.163, 19.964, 15.231], [-4.784, 17.109, 15.223], [-1.467, 19.594, 15.325], [-6.226, 23.234, 15.331], [-6.856, 20.379, 15.248], [-3.539, 22.864, 15.228], [-8.227, 26.757, 15.251], [-8.852, 23.893, 15.357], [-5.588, 26.184, 15.22], [-10.874, 27.336, 15.197], [-7.582, 29.66, 15.338], [-2.515, 21.207, 17.391], [-3.13, 18.321, 17.36], [-3.754, 15.487, 17.384], [-4.549, 24.516, 17.368], [-5.175, 21.629, 17.39], [-5.802, 18.755, 17.382], [-6.569, 27.927, 17.366], [-7.203, 25.062, 17.404], [-7.865, 22.07, 17.385], [-9.233, 28.44, 17.401], [-9.879, 25.588, 17.386], [-4.157, 19.984, 19.512], [-4.79, 17.089, 19.512], [-1.488, 19.502, 19.512], [-6.192, 23.362, 19.512], [-6.825, 20.467, 19.512], [-3.523, 22.88, 19.512], [-8.227, 26.74, 19.512], [-8.86, 23.845, 19.512], [-5.558, 26.257, 19.512], [-10.895, 27.222, 19.512], [-7.593, 29.635, 19.512], [-2.506, 21.191, 21.562], [-3.139, 18.295, 21.562], [-3.772, 15.4, 21.562], [-4.541, 24.568, 21.562], [-5.174, 21.673, 21.562], [-5.807, 18.778, 21.562], [-6.576, 27.946, 21.562], [-7.209, 25.051, 21.562], [-7.842, 22.156, 21.562], [-9.244, 28.429, 21.562], [-9.877, 25.534, 21.562]]}, "run_times": ["search of a film's placings with PET-MAD (116 atoms): 63 s on 16 vCPUs (Intel Xeon).", "r²SCAN+rVV10 relaxation of a slab, 5 runs (44 to 116 atoms): 46 to 273 s each on 16 vCPUs (AMD EPYC, Intel Xeon).", "r²SCAN+rVV10 levels of a slab (116 atoms): 74 s on 16 vCPUs (AMD EPYC)."]}